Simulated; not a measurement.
{"what": "Modifying a surface, as before an etch: added Cl, on bare 4H-SiC(11-20)", "coverage": "16 Cl atoms in the cell, which is 14.9 per nm², or 8 for each (1×1) cell of the unreconstructed face", "series": "The coverage changes, through 2, 4, 8, 12, 16 and 20 in the cell.", "method": "Plane-wave PAW DFT in our DFT code, with a smooth cutoff centred on 570 eV, a Γ-centred 3×3 mesh, a dipole correction, and Gaussian smearing of 0.02 eV, extrapolated to zero. Slabs and gases were relaxed in r²SCAN+rVV10. RPBE, rev-vdW-DF2 and HSE06 are single points on the r²SCAN+rVV10 structures and lattice, and of those only rev-vdW-DF2 has dispersion. The cell keeps the untreated lattice, so a modified layer can be strained. Energies have no zero-point, thermal or spin–orbit terms, and none is a barrier. Each slab's energy had a search for lower electronic states, spin-polarised ones included (a lighter one in HSE06). Each gas is the lowest of a few shapes, in each functional's own lowest spin, which needn't be the measured ground state.", "starting_surface": "C₅₆Si₅₆, over 107.2 Å². The slab was cut from the bulk crystal, with 7 atomic layers and a bare, relaxed back. The lowest 3 are held. The best arrangements from annealing with the learned potential PET-MAD-S were at most 0.01 eV lower in DFT.", "search": "Basin hopping with short anneals, on the learned potentials PET-MAD-XS and PET-MAD-S (1.6), which have no spin, tried 17,256 structures, with the added atoms on the surface, in its bonds and beneath it. From the lowest, 200 more were tried on another learned potential. The lowest structures at a neighbouring coverage (after a further search) and with other added elements were also tried here, first on a learned potential. The surface's own atoms could move, but none was added or lost. A structure didn't count if a molecule had come off, if two like added atoms had bonded, if one lay among the held atoms, or if it stood over 6 Å above the starting top. DFT calculated 20 of them and relaxed 3, with PET-MAD-S choosing the optimiser's steps. DFT ranked them without spin, apart from the few that had a search for lower states, and then tried 1 of the others again with spin. The lowest in this cell needn't be the real surface's form, nor one that it can reach.", "known_errors": "This kind's check against measurements passed for structures, and missed for energies and levels. In r²SCAN+rVV10, 25 bond lengths of adatoms on metals, Si and Ge were off by a mean 1.3% (0.03 Å), and the commonest site was right in all 30 layers, though for I on Ni(100) the lowest structure was a rebuilt one, and not the measured overlayer. It overbound H, O, Cl and I on metals by a mean 12% of the bond to the free atom (0.41 eV in 14 cases, against a mark of 8%), and by 28% in the four with a halogen. On those 14, rev-vdW-DF2 erred by 12% and RPBE by 5%. They take the lowest calculated coverage, which can be below the measured one. In r²SCAN+rVV10, eight changes of a work function, ionisation energy or electron affinity were off by a mean 38% (0.51 eV, against a mark of 25%), and 11 of 12 measured signs were right. The largest error was 87% (2.6 eV), for O on diamond, where the search found a rebuilt layer that the real surface needn't have. No binding energy was checked on a semiconductor. Against nine measured enthalpies of reactions among main-group gases, the bare electronic energies were off by a mean 2% (0.16 eV) in r²SCAN+rVV10, 8% in RPBE, 5% in rev-vdW-DF2 and 2% in HSE06. Against four of tungsten's fluorides, which also lack spin–orbit coupling, r²SCAN+rVV10 overbound by a mean 7% (0.9 eV). Removal energies haven't been checked against measurements, and aren't etch rates. They can jump by several eV between coverages, with how well the hole heals. Of about 1,600 whose remaining atoms another calculation also reached, a fifth were over 10% lower with the rest in its lowest known form. RPBE's removal energies can be far below the others'. In one test each on Si, TiN and HfO₂, relaxing the slabs in RPBE at its own volume raised them by 1, 5 and 19% (up to 0.65 eV), which closed under a fifth of that difference. A second search, twice as hard and from another seed, ended over 0.05 eV a cell above or below the first in 3 of 78 plain overlayers, and in 33 of 76 rebuilt layers. Those 33 differed by a median 3% of the mean reaction energy (0.04 eV), and four by over 10%. On the same structures and one k-point, VASP differed from our DFT code by a mean 0.7% in both 173 reaction energies (0.01 eV) and 100 removal energies (0.03 eV). Lower structures can still have been missed. A rebuilt layer's shift of levels depends on the structure that its search ended in, which all the methods share. In 76 such layers a second search moved it by a mean 22% (0.24 eV) in r²SCAN+rVV10, and by up to 2 eV, with a change of sign. It moved 78 plain overlayers' shifts by a mean 4%, and seven of those by 0.05 to 0.5 eV.", "lowest_structure_in_r²SCAN+rVV10": "Back bonds broken in the cell: 12. Added atoms that lie beneath a neighbour: 0. Atoms other than H, N, O, S and halogens that lie over 1.2 Å from the starting places that they best match: 4 C (up to 4.5 Å; 2 lifted by over 1.5 Å, and at most 2.4) and 2 Si (up to 4.8 Å; 2 lifted by over 1.5 Å, and at most 4.4). New bonds among the surface's own atoms: 4 C–C.", "reaction_energies_eV (negative is downhill)": [{"reaction": "1/2 Cl₂(g) → Cl(surface)", "mean_from_the_starting_surface": {"r²SCAN+rVV10": -1.93, "RPBE": -1.43, "rev-vdW-DF2": -1.77, "HSE06": -1.69}, "methods_on_its_sign": "they agree", "mean_from_12_to_16_in_the_cell": {"r²SCAN+rVV10": -1.64, "RPBE": -0.98, "rev-vdW-DF2": -1.46, "HSE06": -1.37}}, {"reaction": "Cl(g) → Cl(surface)", "mean_from_the_starting_surface": {"r²SCAN+rVV10": -3.24, "RPBE": -2.72, "rev-vdW-DF2": -3.19, "HSE06": -2.99}, "methods_on_its_sign": "they agree"}, {"reaction": "HCl(g) → Cl(surface) + 1/2 H₂(g)", "mean_from_the_starting_surface": {"r²SCAN+rVV10": -0.97, "RPBE": -0.52, "rev-vdW-DF2": -0.91, "HSE06": -0.71}, "methods_on_its_sign": "they agree"}], "taking_off_an_atom": {"about": "The energy to take one atom of the surface into the gas, alone or with ligands from within 5 Å. PET-MAD-S ranked up to 12 unlike atoms that have enough within that reach, mostly with only their own and the nearest others, and DFT relaxed what the easiest of those left behind. That had no further search, so each value is an upper bound on its reaction's energy in this cell. A lone atom was taken from a modified site. Bonds and moves are net changes, since a like atom can drop into the hole. Only these products were tried.", "from_this_surface": [{"leaves_as": "SiCl₃(g)", "its_unpaired_electrons_in_r²SCAN+rVV10": 1, "energy_eV": {"r²SCAN+rVV10": 4.61, "RPBE": 1.95, "rev-vdW-DF2": 4.23, "HSE06": 3.76}, "methods_on_the_sign": "they agree", "bonds_cut": {"C–Si": 3, "Si–Cl": 3}, "net_bonds_gained_by_the_rest": {"C–Si": 1, "Si–Si": 1, "C–C": 1}, "its_ligands": "It had 1 of its 3 ligands, and took 2 from other atoms.", "atoms_tried": 6, "largest_move_of_the_rest_Å": 2.37}, {"leaves_as": "SiCl₄(g)", "its_unpaired_electrons_in_r²SCAN+rVV10": 0, "energy_eV": {"r²SCAN+rVV10": 0.41, "RPBE": -0.96, "rev-vdW-DF2": 0.37, "HSE06": -0.37}, "methods_on_the_sign": "they disagree, though the two with dispersion agree", "bonds_cut": {"C–Si": 1, "Si–Cl": 1}, "net_bonds_gained_by_the_rest": {"C–Si": 1}, "its_ligands": "It had 3 of its 4 ligands, and took 1 from other atoms.", "atoms_tried": 6, "largest_move_of_the_rest_Å": 2.39}, {"leaves_as": "CCl₄(g)", "its_unpaired_electrons_in_r²SCAN+rVV10": 0, "energy_eV": {"r²SCAN+rVV10": 7.04, "RPBE": 5.25, "rev-vdW-DF2": 6.3, "HSE06": 6.22}, "methods_on_the_sign": "they agree", "bonds_cut": {"C–Si": 1, "C–C": 1, "Si–Cl": 4}, "net_bonds_gained_by_the_rest": {"Si–Si": 1, "C–Si": 1}, "its_ligands": "It had none of its 4 ligands, and took 4 from other atoms.", "atoms_tried": 6, "largest_move_of_the_rest_Å": 3.1}], "from_the_starting_surface": [{"leaves_as": "Si(g)", "its_unpaired_electrons_in_r²SCAN+rVV10": 2, "energy_eV": {"r²SCAN+rVV10": 7.31, "RPBE": 6.17, "rev-vdW-DF2": 6.78, "HSE06": 7.17}, "methods_on_the_sign": "they agree", "bonds_cut": {"C–Si": 3}, "net_bonds_gained_by_the_rest": {"C–C": 2, "C–Si": -2}, "atoms_tried": 3, "largest_move_of_the_rest_Å": 2.42, "with_the_rest_in_its_lowest_known_form": {"about": "Another calculation reached a lower structure of the remaining atoms, by taking SiS off the surface with added S (1 in the cell). Getting there from this one may take several hops, which weren't calculated.", "energy_eV": {"r²SCAN+rVV10": 7.08, "RPBE": 5.91, "rev-vdW-DF2": 6.54, "HSE06": 6.98}}}]}, "the_modified_layer": {"about": "All in r²SCAN+rVV10, as means over each group. For the surface's own atoms, two numbers are the values before and after the modification. Bonds are judged by distance. A back bond joins two of the starting surface's atoms, other than H and terminal groups, and counts as broken once it's 25% longer or another atom has gone into it. ICOHP (more negative for a stronger covalent bond, and not a bond energy) and the bond order ICOBI come from our DFT code's own, still provisional projection, and compare only between bonds of the same elements. Bader's charges are left out where their basins are in doubt. Löwdin's depend on the projection, and show only trends.", "added_atoms": [{"atoms": "12 Cl, bonded to 1 Si", "height_over_those_Å": 1.25, "Bader_charge_e": -0.76, "Löwdin_charge_e": -0.19, "Cl–Si": {"length_Å": 2.033, "range_Å": [2.01, 2.06], "ICOHP_eV": -7.75, "ICOBI": 0.9}}, {"atoms": "4 Cl, bonded to 2 Si", "height_over_those_Å": 1.04, "Bader_charge_e": -0.81, "Löwdin_charge_e": -0.01, "Cl–Si": {"length_Å": 2.199, "range_Å": [2.16, 2.25], "ICOHP_eV": -5.09, "ICOBI": 0.59}}], "lowest_and_highest_added_atom_over_the_starting_top_Å": [0.13, 5.05], "mean_distance_to_the_nearest_like_added_atom_Å": {"Cl": 3.14}, "the_surface's_atoms": [{"atoms": "6 Si, bonded to 1 Cl of the added atoms", "rise_Å": -0.02, "Bader_charge_e": [2.85, 2.89], "change_of_Löwdin_charge_e": -0.03, "back_bonds_an_atom": {"before": 3.7, "kept": 3.0, "broken": 0.7}, "kept_back_bonds": {"to": "C", "length_Å": [1.858, 1.854], "ICOHP_eV": [-7.5, -7.48], "ICOBI": [0.867, 0.864]}}, {"atoms": "4 Si, bonded to 2 Cl of the added atoms", "rise_Å": 0.29, "Bader_charge_e": [2.74, 2.91], "change_of_Löwdin_charge_e": -0.01, "back_bonds_an_atom": {"before": 3.0, "kept": 2.0, "broken": 1.0}, "kept_back_bonds": {"to": "C", "length_Å": [1.802, 1.817], "ICOHP_eV": [-8.3, -7.7], "ICOBI": [1.01, 0.908]}}, {"atoms": "2 lifted Si, bonded to 3 Cl of the added atoms", "rise_Å": 4.22, "Bader_charge_e": [2.76, 3.05], "change_of_Löwdin_charge_e": -0.01, "back_bonds_an_atom": {"before": 3.0, "kept": 1.0, "broken": 2.0}, "kept_back_bonds": {"to": "C", "length_Å": [1.764, 1.787], "ICOHP_eV": [-9.28, -8.18], "ICOBI": [1.121, 0.86]}}], "broken_back_bonds_in_the_cell": 12}, "levels_eV": {"about": "The edges are the highest filled and lowest empty levels on the mesh, from the vacuum over the top face. The whole slab's are often states of its untreated back, so the upper half's take only levels with a third or more of their weight above about the starting slab's middle, and can jump by 1 eV or more as a level crosses that share. They are a thin slab's, which may be surface states, and aren't the bulk's ionisation energy or electron affinity.", "edges": {"r²SCAN+rVV10": {"before": {"whole_slab": [-5.64, -4.63], "upper_half": [-5.64, -4.63]}, "after": {"whole_slab": [-6.26, -5.26], "upper_half": [-6.26, -4.14]}}, "HSE06": {"before": {"whole_slab": [-5.95, -4.39], "upper_half": [-5.95, -4.39]}, "after": {"whole_slab": [-6.69, -5.12], "upper_half": [-6.69, -4.0]}}}, "rise_of_the_vacuum_level_over_the_held_atoms'_potential": {"r²SCAN+rVV10": 0.79, "RPBE": 0.78, "rev-vdW-DF2": 0.69, "HSE06": 0.89}}, "other_structures": {"others_that_r²SCAN+rVV10_relaxed_to_within_0.01_to_0.2_eV_a_cell": 0}, "structure": {"about": "Relaxed in r²SCAN+rVV10, in Cartesian Å, and without its 64 deepest atoms.", "cell": [[10.652, 0.0, 0.0], [0.0, 10.068, 0.0], [0.0, 0.0, 29.0]], "added": ["Cl 10.48 7.75 16.34", "Cl 6.61 7.76 16.26", "Cl 3.38 7.58 16.24", "Cl 5.12 4.79 15.87", "Cl 8.67 5.09 15.68", "Cl 1.27 4.89 15.45", "Cl 0.47 0.66 13.19", "Cl 5.81 0.68 13.19", "Cl 2.86 3.10 13.15", "Cl 8.16 3.10 13.14", "Cl 2.49 8.43 13.08", "Cl 7.89 8.48 13.06", "Cl 7.28 5.70 11.57", "Cl 1.98 5.68 11.56", "Cl 0.04 3.32 11.43", "Cl 5.37 3.32 11.42"], "others": ["Si 5.05 6.77 15.42", "Si 10.33 6.12 15.14", "C 5.08 7.00 13.65", "C 10.31 6.68 13.45", "C 5.07 7.53 12.55", "C 10.36 7.40 12.46", "Si 10.51 0.01 11.33", "Si 5.20 0.03 11.33", "Si 3.37 2.36 11.32", "Si 8.69 2.36 11.31", "C 5.35 8.17 11.30", "Si 7.17 7.84 11.30", "Si 1.82 7.82 11.29", "C 0.01 8.15 11.28", "C 3.56 0.66 11.12", "C 8.89 0.66 11.11", "C 2.64 3.16 9.78", "C 0.87 0.61 9.78", "C 7.96 3.16 9.78", "C 6.20 0.61 9.77", "C 2.70 8.20 9.74", "C 8.02 8.20 9.74", "Si 4.46 7.48 9.72", "Si 2.67 0.03 9.72", "Si 8.00 0.03 9.71", "Si 9.78 7.48 9.70", "Si 0.93 2.46 9.63", "Si 6.25 2.47 9.62", "C 4.42 5.70 9.61", "C 9.74 5.70 9.61", "Si 8.12 5.02 9.60", "Si 2.80 5.02 9.60", "Si 10.64 5.05 8.21", "Si 5.32 5.05 8.21", "C 5.34 8.19 8.20", "Si 1.78 7.54 8.20", "Si 7.11 7.54 8.20", "C 1.76 5.65 8.20", "Si 5.31 10.06 8.20", "Si 10.64 10.06 8.20", "C 7.09 5.65 8.20", "C 0.02 8.19 8.20", "C 10.64 3.14 8.19", "Si 3.55 2.48 8.19", "Si 8.88 2.49 8.19", "C 5.32 3.14 8.19", "C 3.53 0.61 8.15", "C 8.86 0.61 8.14"]}, "second_code": {"method": "r²SCAN+rVV10 single points on the same structures, in our DFT code and in VASP (600 eV), in eV. Both use one k-point, so they compare the codes and aren't converged values.", "1/2 Cl₂(g) → Cl(surface)": {"our DFT code": -1.93, "VASP": -1.93}, "taking off SiCl₄(g)": {"our DFT code": 0.41, "VASP": 0.44}}, "run_times": ["r²SCAN+rVV10 relaxation of the starting surface in our DFT code, with other functionals' single points (112 atoms): 855 s on 16 vCPUs (Intel Xeon).", "r²SCAN+rVV10 relaxations of a gas in our DFT code, with other functionals' single points, 8 runs (1 to 5 atoms): 29 to 470 s each on 8 vCPUs (AMD EPYC).", "relaxations with the treatment undone, on the learned potential PET-MAD-S (1.6): 34 s on 16 vCPUs (AMD EPYC 9755).", "r²SCAN+rVV10 relaxations of the surfaces that products leave behind, in our DFT code, with other functionals' single points, 3 runs (111 to 124 atoms): 1,724 to 4,092 s each on 16 vCPUs (AMD EPYC, Intel Xeon).", "HSE06 single points in our DFT code, from r²SCAN+rVV10's states, 3 runs (112 to 124 atoms): 44 to 135 s each on one H100.", "basin hopping on the learned potentials PET-MAD-XS and PET-MAD-S (1.6), 5 runs (128 atoms): 3,635 to 5,296 s each on 16 vCPUs (AMD EPYC).", "relaxations with a learned potential, and not DFT, 5 runs (128 atoms): 1 to 29 s each on one shared H100.", "r²SCAN+rVV10 relaxations of a coverage's candidates in our DFT code, with other functionals' single points, 2 runs (128 atoms): 1,662 to 2,444 s each on 16 vCPUs (AMD EPYC, Intel Xeon 6975P-C).", "single point with r²SCAN+rVV10 in our DFT code, 3 runs (112 to 128 atoms): 53 to 196 s each on 16 vCPUs (AMD EPYC, AMD EPYC 9755, Intel Xeon)."]}